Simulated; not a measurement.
{"series": "A metal's adatom takes a ligand from the terrace and desorbs (the metal and its face: Nb on Nb(110); the element that it takes: F; the atoms of that element that it already has: 2; its other ligands, which are O atoms: 0)", "what_changes": "the atoms of that element on the cell's terrace", "about": "These values are gathered from the members' own records, and the series may have further members that aren't given here. A pair of members is compared in the methods that have both. The methods disagree on it if two put it in opposite orders, each by more than any stated margin, and it's otherwise too close to tell if one is within that margin. Signs are counted likewise. A percentage is null where the mean size is within the margin. Agreement between methods doesn't show that they're right.", "quantities": [{"quantity": "the barrier to the ligand's uptake, from the lowest earlier minimum, in eV", "methods_and_checks": ["Plane-wave PAW DFT on slabs in the DFT code, with no zero-point terms. A learned potential proposed the structures, r²SCAN+rVV10 converged them, and any other method is a single point on those. This sort of step hasn't been checked against measurements. In a related check of 14 measured bonds of H, O, Cl and I atoms to metals, r²SCAN+rVV10 overbound by a mean 12% (28% in the four with a halogen), where RPBE erred by 5%. RPBE has no dispersion term, so can put a state that dispersion binds, as it does a large adsorbed molecule, far too high. The methods' agreement is therefore also counted without it. Each member's path starts from just one arrangement. So a difference of several tenths of an eV, or as much as a barrier itself, may only reflect the side from which the ligand comes, or a missed path."], "members": [{"member": "1", "note": "Its own record lists a doubt. It counts from a form of the surface 0.11 eV below the prepared one. The barrier counts from before a move of 2.2 Å to the path's start, whose own saddle wasn't located. ", "r²SCAN+rVV10": 0.86, "rev-vdW-DF2": 0.72, "RPBE": 0.7}, {"member": "4", "note": "Its own record lists a doubt. It counts from a form of the surface 0.11 eV below the prepared one. The barrier counts from before a move of 1.9 Å to the path's start, whose own saddle wasn't located. ", "r²SCAN+rVV10": 0.85, "rev-vdW-DF2": 0.8, "RPBE": 0.79}, {"member": "9", "note": "Its own record lists a doubt. Its path ends 0.18 eV above the lowest adsorbed product found.", "r²SCAN+rVV10": 0.74, "rev-vdW-DF2": 0.67, "RPBE": 0.66}], "agreement": {"margin": 0.03, "all methods but RPBE": {"on_each_member's_sign": {"agree": 3, "disagree": 0}, "on_each_pair's_order": {"agree": 2, "disagree": 0, "too_close_to_tell": 1}}, "all methods": {"on_each_member's_sign": {"agree": 3, "disagree": 0}, "on_each_pair's_order": {"agree": 2, "disagree": 0, "too_close_to_tell": 1}}, "rev-vdW-DF2 against r²SCAN+rVV10": {"on_each_member's_sign": {"agree": 3, "disagree": 0}, "on_each_pair's_order": {"agree": 2, "disagree": 0, "too_close_to_tell": 1}, "mean_difference": -0.0867, "mean_absolute_difference_as_percent_of_the_mean_size": 10.6, "mean_absolute_difference_in_changes_between_members_as_percent_of_their_mean_size": 75.0}, "RPBE against r²SCAN+rVV10": {"on_each_member's_sign": {"agree": 3, "disagree": 0}, "on_each_pair's_order": {"agree": 2, "disagree": 0, "too_close_to_tell": 1}, "mean_difference": -0.1, "mean_absolute_difference_as_percent_of_the_mean_size": 12.2, "mean_absolute_difference_in_changes_between_members_as_percent_of_their_mean_size": 83.3}}}, {"quantity": "the reaction energy of the ligand's uptake, to the lowest adsorbed product found, in eV", "methods_and_checks": ["Plane-wave PAW DFT on slabs in the DFT code, with no zero-point terms. A learned potential proposed the structures, r²SCAN+rVV10 converged them, and any other method is a single point on those. This sort of step hasn't been checked against measurements. In a related check of 14 measured bonds of H, O, Cl and I atoms to metals, r²SCAN+rVV10 overbound by a mean 12% (28% in the four with a halogen), where RPBE erred by 5%. RPBE has no dispersion term, so can put a state that dispersion binds, as it does a large adsorbed molecule, far too high. The methods' agreement is therefore also counted without it."], "members": [{"member": "1", "note": "Its own record lists a doubt. It counts from a form of the surface 0.11 eV below the prepared one.", "r²SCAN+rVV10": 0.74, "rev-vdW-DF2": 0.59, "RPBE": 0.51}, {"member": "4", "note": "Its own record lists a doubt. It counts from a form of the surface 0.11 eV below the prepared one.", "r²SCAN+rVV10": 0.76, "rev-vdW-DF2": 0.68, "RPBE": 0.63}, {"member": "9", "note": "Its own record lists a doubt.", "r²SCAN+rVV10": 0.49, "rev-vdW-DF2": 0.47, "RPBE": 0.34}], "agreement": {"margin": 0.03, "all methods but RPBE": {"on_each_member's_sign": {"agree": 3, "disagree": 0}, "on_each_pair's_order": {"agree": 2, "disagree": 0, "too_close_to_tell": 1}}, "all methods": {"on_each_member's_sign": {"agree": 3, "disagree": 0}, "on_each_pair's_order": {"agree": 2, "disagree": 0, "too_close_to_tell": 1}}, "rev-vdW-DF2 against r²SCAN+rVV10": {"on_each_member's_sign": {"agree": 3, "disagree": 0}, "on_each_pair's_order": {"agree": 2, "disagree": 0, "too_close_to_tell": 1}, "mean_difference": -0.0833, "mean_absolute_difference_as_percent_of_the_mean_size": 12.6, "mean_absolute_difference_in_changes_between_members_as_percent_of_their_mean_size": 48.1}, "RPBE against r²SCAN+rVV10": {"on_each_member's_sign": {"agree": 3, "disagree": 0}, "on_each_pair's_order": {"agree": 2, "disagree": 0, "too_close_to_tell": 1}, "mean_difference": -0.17, "mean_absolute_difference_as_percent_of_the_mean_size": 25.6, "mean_absolute_difference_in_changes_between_members_as_percent_of_their_mean_size": 37.0}}}, {"quantity": "the desorption energy of the lowest adsorbed product found, in eV", "methods_and_checks": ["Plane-wave PAW DFT on slabs in the DFT code, with no zero-point terms. A learned potential proposed the structures, r²SCAN+rVV10 converged them, and any other method is a single point on those. This sort of step hasn't been checked against measurements. In a related check of 14 measured bonds of H, O, Cl and I atoms to metals, r²SCAN+rVV10 overbound by a mean 12% (28% in the four with a halogen), where RPBE erred by 5%. RPBE has no dispersion term, so can put a state that dispersion binds, as it does a large adsorbed molecule, far too high. The methods' agreement is therefore also counted without it."], "members": [{"member": "1", "note": "Its own record lists a doubt.", "r²SCAN+rVV10": 3.94, "rev-vdW-DF2": 3.7, "RPBE": 2.51}, {"member": "4", "note": "Its own record lists a doubt.", "r²SCAN+rVV10": 3.92, "rev-vdW-DF2": 3.63, "RPBE": 2.39}, {"member": "9", "note": "Its own record lists a doubt.", "r²SCAN+rVV10": 3.4, "rev-vdW-DF2": 3.11, "RPBE": 1.83}], "agreement": {"margin": 0.03, "all methods but RPBE": {"on_each_member's_sign": {"agree": 3, "disagree": 0}, "on_each_pair's_order": {"agree": 2, "disagree": 0, "too_close_to_tell": 1}}, "all methods": {"on_each_member's_sign": {"agree": 3, "disagree": 0}, "on_each_pair's_order": {"agree": 2, "disagree": 0, "too_close_to_tell": 1}}, "rev-vdW-DF2 against r²SCAN+rVV10": {"on_each_member's_sign": {"agree": 3, "disagree": 0}, "on_each_pair's_order": {"agree": 2, "disagree": 0, "too_close_to_tell": 1}, "mean_difference": -0.273, "mean_absolute_difference_as_percent_of_the_mean_size": 7.3, "mean_absolute_difference_in_changes_between_members_as_percent_of_their_mean_size": 9.3}, "RPBE against r²SCAN+rVV10": {"on_each_member's_sign": {"agree": 3, "disagree": 0}, "on_each_pair's_order": {"agree": 2, "disagree": 0, "too_close_to_tell": 1}, "mean_difference": -1.51, "mean_absolute_difference_as_percent_of_the_mean_size": 40.2, "mean_absolute_difference_in_changes_between_members_as_percent_of_their_mean_size": 25.9}}}, {"quantity": "the reaction energy, to the product in the gas, in eV", "methods_and_checks": ["Plane-wave PAW DFT on slabs in the DFT code, with no zero-point terms. A learned potential proposed the structures, r²SCAN+rVV10 converged them, and any other method is a single point on those. This sort of step hasn't been checked against measurements. In a related check of 14 measured bonds of H, O, Cl and I atoms to metals, r²SCAN+rVV10 overbound by a mean 12% (28% in the four with a halogen), where RPBE erred by 5%. RPBE has no dispersion term, so can put a state that dispersion binds, as it does a large adsorbed molecule, far too high. The methods' agreement is therefore also counted without it."], "members": [{"member": "1", "note": "Its own record lists a doubt. It counts from a form of the surface 0.11 eV below the prepared one.", "r²SCAN+rVV10": 4.68, "rev-vdW-DF2": 4.29, "RPBE": 3.02}, {"member": "4", "note": "Its own record lists a doubt. It counts from a form of the surface 0.11 eV below the prepared one.", "r²SCAN+rVV10": 4.68, "rev-vdW-DF2": 4.31, "RPBE": 3.02}, {"member": "9", "note": "Its own record lists a doubt.", "r²SCAN+rVV10": 3.89, "rev-vdW-DF2": 3.57, "RPBE": 2.18}], "agreement": {"margin": 0.03, "all methods but RPBE": {"on_each_member's_sign": {"agree": 3, "disagree": 0}, "on_each_pair's_order": {"agree": 2, "disagree": 0, "too_close_to_tell": 1}}, "all methods": {"on_each_member's_sign": {"agree": 3, "disagree": 0}, "on_each_pair's_order": {"agree": 2, "disagree": 0, "too_close_to_tell": 1}}, "rev-vdW-DF2 against r²SCAN+rVV10": {"on_each_member's_sign": {"agree": 3, "disagree": 0}, "on_each_pair's_order": {"agree": 2, "disagree": 0, "too_close_to_tell": 1}, "mean_difference": -0.36, "mean_absolute_difference_as_percent_of_the_mean_size": 8.2, "mean_absolute_difference_in_changes_between_members_as_percent_of_their_mean_size": 8.9}, "RPBE against r²SCAN+rVV10": {"on_each_member's_sign": {"agree": 3, "disagree": 0}, "on_each_pair's_order": {"agree": 2, "disagree": 0, "too_close_to_tell": 1}, "mean_difference": -1.68, "mean_absolute_difference_as_percent_of_the_mean_size": 38.0, "mean_absolute_difference_in_changes_between_members_as_percent_of_their_mean_size": 6.3}}}]}